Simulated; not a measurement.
{"material": "amorphous Si₆₄C₂₆O₁₀ at 2.358 g/cm³", "nominal_atomic_percent": {"C": 26.0, "O": 10.0, "Si": 64.0}, "how_its_cells_were_made": "Learned potentials (NEPs) cooled 6 melts of about 100 atoms (starting temperature 3100 to 3600 K) at 6.8 to 32 K/ps, at the stated density. Of several coolings of each, the amorphous one of lowest energy was annealed by the learned potential PET-MAD. The amorphous ones were 5 from the NEP fitted to PBEsol. VASP, in r²SCAN+rVV10 without spin, then relaxed each glass's atoms at 0 K. Springs hindered gas molecules from forming while it was hot, and O from bonding to C or H. The density is an input. So fast a quench leaves far more dangling bonds than a real film has, and the composition may really crystallise or unmix.", "remarks": ["Some of these results are doubtful; see the notes after them."], "cell": "Number 3 of 5. One cell's values scatter about the glass's.", "atoms_in_the_cell": {"C": 26, "O": 10, "Si": 64}, "structure": {"method": "A learned potential's quench, last relaxed in r²SCAN+rVV10 by our DFT code.", "cubic_cell_side_angstrom": 11.692, "positions_angstrom": {"C": [[4.74, 9.17, 8.31], [1.43, 3.0, 1.02], [5.19, 11.59, 6.41], [7.37, 6.68, 4.7], [7.79, 10.0, 7.88], [9.19, 6.32, 11.66], [6.93, 7.64, 9.85], [4.27, 6.82, 4.45], [11.2, 2.03, 3.36], [5.89, 9.18, 5.45], [5.53, 6.35, 7.37], [7.64, 4.74, 9.38], [0.96, 0.04, 2.27], [2.84, 9.29, 5.77], [3.79, 7.15, 10.19], [2.7, 2.04, 3.75], [8.94, 9.39, 5.07], [0.53, 0.18, 5.41], [7.69, 3.99, 6.43], [8.25, 9.29, 0.42], [3.82, 10.81, 3.42], [2.52, 6.82, 7.04], [8.95, 7.27, 7.36], [4.21, 1.52, 1.37], [9.91, 2.32, 6.09], [1.12, 7.13, 3.94]], "O": [[10.51, 6.19, 2.57], [10.27, 6.77, 5.25], [3.75, 0.09, 8.86], [5.53, 1.29, 3.93], [9.55, 8.5, 9.79], [6.35, 5.66, 0.15], [0.88, 2.9, 5.75], [2.8, 1.33, 6.68], [11.13, 8.52, 0.23], [11.22, 4.6, 4.49]], "Si": [[10.73, 0.63, 6.59], [5.23, 3.07, 1.27], [2.81, 8.63, 10.6], [4.19, 9.71, 1.9], [10.78, 11.57, 8.83], [7.82, 11.04, 11.42], [6.59, 8.61, 11.44], [5.91, 6.91, 1.18], [2.34, 4.65, 1.44], [8.24, 9.33, 2.3], [10.51, 5.13, 10.88], [9.42, 0.85, 0.53], [8.02, 2.12, 6.16], [3.06, 5.54, 10.84], [1.08, 10.07, 5.79], [7.12, 4.76, 4.75], [0.54, 8.95, 3.8], [0.91, 7.77, 0.11], [2.97, 2.14, 0.19], [9.6, 8.18, 11.4], [6.42, 0.61, 5.15], [4.29, 3.58, 10.62], [3.02, 8.7, 7.54], [7.5, 7.18, 2.88], [8.95, 10.58, 6.47], [2.06, 10.37, 2.61], [9.9, 2.52, 2.1], [9.2, 3.84, 9.39], [5.42, 10.64, 11.65], [9.51, 3.96, 7.09], [8.31, 8.29, 8.69], [1.84, 1.61, 5.41], [3.88, 5.37, 7.11], [11.38, 3.23, 0.3], [1.82, 6.81, 2.17], [8.37, 11.41, 9.04], [2.63, 7.42, 5.22], [7.51, 6.0, 10.67], [10.38, 6.22, 7.04], [5.27, 7.47, 8.97], [3.61, 3.66, 3.17], [7.93, 3.81, 2.53], [10.47, 1.74, 10.38], [4.16, 1.0, 7.53], [11.17, 3.02, 4.88], [4.31, 10.23, 5.15], [7.23, 10.06, 4.42], [11.41, 0.17, 3.64], [4.17, 10.38, 9.67], [4.69, 3.32, 8.28], [6.61, 4.73, 7.83], [11.24, 6.13, 4.01], [6.0, 10.01, 7.16], [4.09, 0.92, 3.13], [10.08, 9.86, 3.59], [1.23, 1.83, 2.5], [4.12, 7.35, 2.58], [8.75, 7.6, 5.61], [9.03, 5.84, 1.81], [0.8, 6.99, 7.92], [0.84, 6.06, 10.12], [0.68, 9.43, 8.06], [5.78, 7.31, 5.54], [4.58, 4.94, 4.81]]}}, "density": {"method": "It's an input.", "g_per_cm3": 2.36}, "pressure": {"method": "The static pressure at that density, in r²SCAN+rVV10 by our DFT code.", "known_error": "It was within 1.5 GPa of VASP's in 19 films. It depends on the quench, and isn't a prediction of a deposited film's stress.", "gpa": -5.2}, "thermal_conductivity": {"method": "Calculated by the harmonic theory of Allen and Feldman, in r²SCAN+rVV10 without spin, by our plane-wave PAW DFT code. That relaxed the cell's atoms again at its volume, to 0.003 eV/Å, and found its force constants by perturbation theory, at 500 eV and the k-point (¼, ¼, ¼). They were interpolated to 4×4×4 wavevectors, with the long-ranged forces of the Born charges. A mode's diffusivity sums its couplings to the others by the heat flux, and we gave that sum's delta function a Gaussian's standard deviation of 1.3 meV, which is four spacings of the lower half of the modes. The modes have Bose–Einstein statistics, and the structure is frozen at every temperature. Anharmonicity, the long free paths of sound waves, any electrons' heat and a film's interfaces are left out.", "known_error": "It failed its check, and can read far too low. For 17 films of silicon nitride, silicon and carbon at room temperature, it gave a median 0.7 of the measured value, and 0.4 to 1.0 for eight in ten. It told them apart no better than one constant does. Hydrogenated silicon came out at a third of the measured value, and a bulk diamond-like carbon at under a tenth. Three carbon films read 0.8 to 1.5 at room temperature, and 0.4 to 0.9 at 100 K.", "cautions": ["Some of these results are doubtful; see the notes after them."], "at_300_k_w_per_m_k": 0.741, "along_x_y_and_z_at_300_k_w_per_m_k": [0.729, 0.717, 0.777], "by_temperature_w_per_m_k": {"100 K": 0.378, "150 K": 0.537, "200 K": 0.636, "250 K": 0.7, "300 K": 0.741, "400 K": 0.79, "500 K": 0.816, "600 K": 0.832}, "notes_on_the_results": {"cautions": ["In this cell, halving or doubling the Gaussian changes the value at 100 K by 14%."]}}, "dielectric_response": {"method": "Perturbation theory in r²SCAN+rVV10 by our DFT code, on a shifted 2×2×2 mesh, with the ions' part from the harmonic modes at Γ. One soft mode can dominate that part in a cell.", "known_error": "These weren't checked against measurements, and defect levels in a quenched cell's gap can inflate them. In 16 cells the electronic constant was a median 7% above that of a method in VASP, and the static one 11%.", "electronic_dielectric_constant": 13.6, "static_dielectric_constant": 18.3, "mean_born_charges_e": {"C": -2.98, "O": -2.67, "Si": 1.63}}, "notes_on_the_results": {"remarks": ["1 of the 6 melts ended with crystallites or stacked layers, and is left out."]}, "run_times": ["r²SCAN+rVV10 relaxation, perturbation theory with a field and Allen–Feldman sums in our DFT code (100 atoms): 990 s on 16 vCPUs (AMD EPYC)."]}